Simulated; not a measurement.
{"material": "an amorphous solid of 5.0% Ga, 10.0% Ge, 85.0% Se by atoms", "nominal_atomic_percent": {"Ga": 5.0, "Ge": 10.0, "Se": 85.0}, "how_its_cells_were_made": "A learned potential (a NEP) cooled 6 melts of about 100 atoms (starting temperature 1200 K) at 0.7 K/ps, under 0.3 GPa, and another, PET-MAD, annealed them. VASP, in r²SCAN+rVV10 without spin, then relaxed each glass's atoms and volume at 0 K. The melts were cooled under a load, which was chosen to bring six trial glasses near their measured densities. So fast a quench leaves more disorder than a real glass has, and the composition may really crystallise or unmix.", "cell": "Number 2 of 6. One cell's values scatter about the glass's.", "atoms_in_the_cell": {"Ga": 6, "Ge": 10, "Se": 86}, "structure": {"method": "A learned potential's quench, last relaxed in r²SCAN+rVV10 by our DFT code.", "cubic_cell_side_angstrom": 14.639, "positions_angstrom": {"Ga": [[13.88, 3.48, 8.97], [3.46, 7.66, 8.58], [2.23, 4.71, 6.4], [2.73, 8.78, 2.35], [0.83, 7.97, 6.0], [3.15, 4.2, 2.7]], "Ge": [[4.48, 6.45, 11.61], [13.27, 0.29, 7.55], [11.39, 5.79, 8.93], [10.45, 4.66, 1.14], [2.79, 10.77, 6.77], [3.11, 0.92, 2.46], [1.89, 12.22, 3.15], [0.66, 0.2, 5.11], [6.42, 0.64, 9.18], [11.62, 7.63, 14.21]], "Se": [[6.46, 0.6, 3.49], [8.49, 10.02, 6.78], [10.81, 9.75, 4.18], [8.26, 14.28, 10.33], [7.28, 8.68, 10.6], [1.77, 2.6, 1.51], [4.6, 4.54, 6.33], [6.95, 2.91, 8.66], [13.49, 1.22, 9.68], [1.99, 11.46, 12.61], [13.4, 6.99, 5.3], [3.29, 3.16, 9.1], [9.46, 13.94, 2.57], [8.46, 10.68, 10.32], [10.64, 12.09, 1.84], [14.59, 13.62, 3.24], [2.71, 7.35, 4.52], [8.77, 6.9, 10.7], [8.43, 3.01, 13.33], [7.92, 10.13, 0.85], [11.19, 13.72, 7.58], [6.04, 8.77, 0.81], [11.87, 8.55, 12.0], [2.82, 3.15, 11.37], [13.36, 6.15, 0.25], [2.37, 8.87, 10.34], [8.34, 4.53, 5.41], [7.13, 13.28, 2.42], [3.98, 8.75, 12.03], [12.24, 4.23, 7.39], [5.28, 12.75, 11.28], [10.89, 0.41, 14.62], [3.51, 12.07, 4.89], [12.13, 11.62, 4.87], [1.43, 5.31, 4.1], [3.3, 13.36, 1.59], [7.26, 5.73, 3.69], [6.27, 6.04, 13.11], [7.93, 13.87, 6.21], [1.45, 6.48, 7.85], [5.19, 11.39, 9.34], [14.21, 8.49, 11.98], [9.9, 1.19, 9.64], [0.54, 10.17, 6.72], [9.88, 3.18, 4.27], [0.6, 14.33, 13.59], [8.74, 3.16, 10.17], [11.89, 1.05, 12.59], [11.97, 8.25, 6.69], [0.3, 10.16, 13.56], [5.77, 14.41, 7.06], [11.34, 4.76, 3.36], [7.36, 8.38, 5.65], [12.36, 8.55, 2.94], [2.83, 1.12, 4.86], [8.55, 7.71, 3.64], [14.14, 1.64, 13.14], [6.22, 3.66, 13.17], [1.31, 2.81, 7.66], [13.52, 1.72, 5.6], [0.87, 10.27, 2.45], [11.57, 4.79, 11.1], [12.63, 7.83, 8.91], [5.17, 6.2, 9.38], [3.04, 12.15, 8.71], [12.31, 4.11, 14.42], [4.26, 5.83, 1.38], [2.47, 7.18, 0.63], [11.97, 11.54, 7.22], [4.86, 9.87, 2.59], [4.97, 3.54, 4.21], [9.54, 6.7, 0.25], [2.4, 5.35, 12.07], [0.53, 13.57, 7.12], [12.24, 9.57, 0.74], [4.53, 0.24, 10.57], [9.41, 11.29, 12.4], [4.38, 9.04, 6.82], [9.13, 6.37, 8.42], [7.69, 11.79, 5.27], [8.84, 2.91, 1.07], [11.63, 12.8, 14.4], [7.72, 11.89, 13.9], [1.04, 13.27, 11.48], [13.93, 4.89, 10.93], [5.28, 1.73, 1.77]]}}, "density": {"method": "The volume that VASP's r²SCAN+rVV10 gave after the learned potential's quench.", "known_error": "It was about 4% under the measured density in 32 chalcogenide glasses and films.", "g_per_cm3": 4.2}, "thermal_conductivity": {"method": "Calculated by the harmonic theory of Allen and Feldman, in r²SCAN+rVV10 without spin, by our plane-wave PAW DFT code. That relaxed the cell's atoms again at its volume, to 0.003 eV/Å, and found its force constants by perturbation theory, at 420 eV and Γ. They were interpolated to 4×4×4 wavevectors. The long-ranged forces of the Born charges are left out in this cell, where the filled and empty levels at that k-point, which may be a defect's, lie within 0.5 eV, and the levels there are smeared by 0.05 eV. A mode's diffusivity sums its couplings to the others by the heat flux, and we gave that sum's delta function a Gaussian's standard deviation of 0.36 meV, which is four spacings of the lower half of the modes. The modes have Bose–Einstein statistics, and the structure is frozen at every temperature. Anharmonicity, the long free paths of sound waves, any electrons' heat and a film's interfaces are left out.", "known_error": "It usually reads low, and it failed its check on changes. For about 35 chalcogenide glasses and films at room temperature, it gave a median of about 0.75 of the measured value, and 0.6 to 1.15 for eight in ten. Most bulk selenides read about 0.7, as did Ge₂Sb₂Te₅, the best-measured film, while one laboratory's films and two Te-rich glasses mostly read high. It followed the changes among bulk Ge–Ga–Se glasses, but among like tellurides it did worse than assuming none. Other temperatures are unchecked, and many such glasses soften or crystallise below 600 K.", "at_300_k_w_per_m_k": 0.135, "along_x_y_and_z_at_300_k_w_per_m_k": [0.118, 0.165, 0.121], "by_temperature_w_per_m_k": {"100 K": 0.124, "150 K": 0.13, "200 K": 0.133, "250 K": 0.134, "300 K": 0.135, "400 K": 0.136, "500 K": 0.136, "600 K": 0.136}}, "run_times": ["r²SCAN+rVV10 relaxation, perturbation theory and Allen–Feldman sums in our DFT code (102 atoms): 4,270 s on 16 vCPUs (AMD EPYC)."]}